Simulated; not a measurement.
{"conductor": "NiAl (CsCl type)", "grain_boundary": "asymmetric 51.7° boundary (6 -8 5)/(2 0 -1) (Σ25)", "series": ["Asymmetric high-angle grain boundaries in NiAl (CsCl type)", "The asymmetric 51.7° boundary (6 -8 5)/(2 0 -1) (Σ25) in cubic conductors"], "method_of_the_energies": "Plane-wave PAW DFT in our DFT code, at 0 K, without vibrations or spin–orbit coupling. The periodic cell has 234 atoms, and two boundaries about 15 Å apart, which an inversion makes alike. r²SCAN relaxed its atoms (to 0.015 eV/Å, on a coarser mesh, and without the program's test for saddles) and its third vector. The energies are single points on a mesh of 24 k-points in the whole zone, in a single layer along the normal, with a Gaussian smearing of 0.15 eV extrapolated to none, and with the search for lower electronic states on. Those in PBEsol and RPBE are on r²SCAN's structures, scaled evenly to each method's own bulk volume. The plane waves fade out smoothly around 480 eV in r²SCAN, 450 eV in PBEsol and 450 eV in RPBE. The boundary's energy is the excess over the perfect crystal, on the same k-points in the plane, so that much of their error cancels.", "method_of_the_resistance": "Landauer transmission at zero bias between two semi-infinite perfect crystals, from plane-wave PAW DFT in our DFT code, in r²SCAN, PBEsol and LAK (the meta-GGA of Lebeda, Aschebrock and Kümmel), all on one structure. The junction's potential comes from a slab of 352 atoms, with about 15 Å or more of each crystal, k-points that span 38 Å or more, a Gaussian smearing of 0.1 eV and no search for lower electronic states. Each crystal's potential comes from a bulk run of its own. The plane waves fade out smoothly around 480 eV in r²SCAN, 360 eV in PBEsol and 570 eV in LAK. The conductance per area, G, is averaged over the electrons' energies at 300 K, with the atoms at rest, and is summed over 62 inequivalent k-points in r²SCAN, on a fixed mesh of 12×10. With G₁ and G₂ the perfect crystals' ballistic conductances, the specific resistance is 1/G − (1/G₁ + 1/G₂)/2, a formula that takes the arriving electrons' directions to be randomised. 1 fΩ m² is 10⁻¹⁵ Ω m². The junction is one boundary of the periodic cell, cut midway to the next on each side, and not relaxed again. The program's second, refined self-consistent run was left out.", "structure_found_by": "Learned potentials only proposed the structures. 4 independent searches, and one more from their best, made 17,892 trials on the learned NEP89 and PET-MAD-XS, many with annealing, that varied the grains' slide and the boundary's number of atoms, and exchanged unlike atoms, at the crystal's own composition. The learned PET-MAD ranked the best, and another learned potential annealed the lowest again. r²SCAN relaxed 15 candidates, and this is the lowest that ended soundly, as the relaxation's mesh ranked them. No larger repeat was tried, and the search kept the boundary to a layer about 10 Å thick.", "tests": "These tests began from our usual meshes, which have a single layer of k-points along the normal. We tested one randomly drawn high-angle boundary in each of nine conductors, in r²SCAN. Grains about 1.7 times as thick changed the energy by at most 3%. Outside MoSi2, they changed the resistance by 4% in Cu and by under 2% in the rest. In six, 18 Å of each crystal in place of 11, and a finer sum over k-points, each changed the resistance by under 1%. MoSi2's changed by 7% with a longer slab and by 2% with a finer sum. Searches twice as long, from other seeds, changed the energy by at most 1.9% for eight boundaries in elemental metals and eight in compounds, but two of their resistances by 5 and 9%. For one boundary each in CoAl, RhAl, IrAl, NiSi and NiSi2, 22 Å of each crystal in place of 15 changed the resistance by at most 0.4%, though a crystal's potential had strayed by up to 0.5 eV. On 15 ordered grain boundaries in 11 conductors, 25 Å of each crystal in the slab changed the resistance by at most 0.5%. As a second code, SIESTA with TBtrans repeated 21 of our smaller general boundaries and faults in PBEsol, on the same structures and by the same formula. Of those, 9 had guests, and all were drawn at random. Our DFT code's whole resistance differed from SIESTA's by a median 0.9%, and by at most 19%.", "lab_check": "We found no usable measurement of the resistance of a boundary or fault in such a compound. On elemental metals' clean boundaries this method missed its lab check, as in earlier studies, since real polycrystals resisted up to several times as much. These energies haven't been compared with measurements.", "geometry": {"chosen": "At random, from the boundaries with unlike planes on the two sides that fit a small periodic cell, are turned by over 15° and lie over 10° from a symmetric one, leaving out those near Σ3 to Σ11. It stands for a general boundary, but isn't a draw from a real film's.", "lower grain": {"plane": "(6 -8 5)", "along_x": "[-1 -2 -2]"}, "upper grain": {"plane": "(2 0 -1)", "along_x": "[-1 -2 -2]"}, "disorientation_deg": 51.7, "that_smallest_equivalent_rotation's_axis_from_the_boundary's_normal_deg": 59, "sigma": 25, "largest_strain_of_either_grain_in_the_plane_percent": 0.0, "r²SCAN_lattice_constants_A": [2.864, 2.864, 2.864]}, "doubts": ["Some of these results are doubtful; see the notes after them."], "energy_J_m2": {"r²SCAN": 1.22, "PBEsol": 1.13, "RPBE": 1.0}, "resistance": {"r²SCAN": {"specific_resistance_fOhm_m2": 0.669, "conductance_per_fOhm_m2": 0.6123, "perfect_crystal's_ballistic_conductance_per_fOhm_m2": {"lower grain": 1.07, "upper grain": 1.01}, "percent_of_channels_reflected": {"lower grain": 42.5, "upper grain": 39.5}, "percent_that_must_reflect_for_want_of_a_channel_at_the_same_wavevector_of_this_cell": {"lower grain": 8.0, "upper grain": 3.0}, "change_in_the_resistance_on_every_other_k_point_percent": 1.6}, "PBEsol": {"specific_resistance_fOhm_m2": 0.637, "conductance_per_fOhm_m2": 0.6266, "perfect_crystal's_ballistic_conductance_per_fOhm_m2": {"lower grain": 1.07, "upper grain": 1.02}, "percent_of_channels_reflected": {"lower grain": 41.4, "upper grain": 38.4}, "percent_that_must_reflect_for_want_of_a_channel_at_the_same_wavevector_of_this_cell": {"lower grain": 8.0, "upper grain": 3.0}, "change_in_the_resistance_on_every_other_k_point_percent": 1.3}, "LAK": {"specific_resistance_fOhm_m2": 0.727, "conductance_per_fOhm_m2": 0.5911, "perfect_crystal's_ballistic_conductance_per_fOhm_m2": {"lower grain": 1.06, "upper grain": 1.01}, "percent_of_channels_reflected": {"lower grain": 44.4, "upper grain": 41.5}, "percent_that_must_reflect_for_want_of_a_channel_at_the_same_wavevector_of_this_cell": {"lower grain": 8.0, "upper grain": 3.0}, "change_in_the_resistance_on_every_other_k_point_percent": 1.6}}, "its_range_across_methods_as_percent_of_their_mean": 13.3, "resistivity_that_one_such_boundary_across_a_line_every_10_nm_would_add_uOhm_cm": {"r²SCAN": 6.69, "PBEsol": 6.37, "LAK": 7.27}, "resistance_over_that_of_a_wall_that_scatters_every_electron_at_random": {"r²SCAN": 0.69, "PBEsol": 0.66, "LAK": 0.75}, "copper_by_the_same_methods": {"of": "the same boundary", "specific_resistance_fOhm_m2": {"r²SCAN": 0.184, "PBEsol": 0.184, "LAK": 0.189}, "this_one's_over_that": {"r²SCAN": 3.6, "PBEsol": 3.5, "LAK": 3.8}}, "another_form_of_this_boundary": {"about": "In r²SCAN, the next form, as the relaxation's mesh ranked them.", "energy_J_m2": 1.23, "specific_resistance_fOhm_m2": 0.597}, "the_boundary": {"about": "In r²SCAN, against the perfect crystal with as many atoms. An atom is disturbed if its dozen or so nearest neighbours lie, as a root mean square, over 0.25 Å from their places on either side, where one of the wrong element counts as missing.", "repeat's_area_A2": 91.7, "excess_volume_A3_per_A2": 0.27, "disturbed_atoms_per_nm2": 46.9, "thickness_of_their_layer_A": 8.8, "change_in_pairs_within_2.67_A_per_nm2": {"Al–Al": 4.4, "Al–Ni": -30.5, "Ni–Ni": 19.6}, "shortest_distances_A": {"Al–Al": {"here": 2.57, "in_the_bulk": 2.86}, "Al–Ni": {"here": 2.28, "in_the_bulk": 2.48}, "Ni–Ni": {"here": 2.38, "in_the_bulk": 2.86}}, "roomiest_hole's_distance_to_its_atoms_A": {"here": 1.99, "in_the_bulk": 1.6}}, "structure": {"repeat_in_the_plane_A": [[8.5913, 0.0, 0.0], [-0.9546, 10.6726, 0.0]], "lower_crystal": {"fills_the_heights_below_A": -0.064, "vectors_A": [[-8.5913, 0.0, 0.0], [0.9546, -10.6726, 0.0], [0.9546, 3.9275, 0.2561]], "atoms_A": [["Ni", 6.682, -0.555, -0.384], ["Al", 4.296, 0.0, 0.0]]}, "atoms_between_A": [["Al", 4.296, 0.0, 0.0], ["Ni", 0.075, 7.237, 0.014], ["Al", 5.189, 3.923, 0.352], ["Al", 6.286, 7.846, 0.358], ["Ni", 1.881, 0.571, 0.432], ["Ni", 2.812, 4.489, 0.733], ["Ni", 3.92, 8.402, 0.748], ["Al", 8.061, 1.137, 0.863], ["Al", 0.443, 5.022, 1.128], ["Al", 1.476, 8.952, 1.137], ["Ni", 5.667, 1.708, 1.299], ["Ni", 6.667, 5.592, 1.315], ["Ni", 7.693, 9.495, 1.559], ["Al", 3.261, 2.254, 1.691], ["Al", 4.328, 6.153, 1.697], ["Al", 5.263, 10.087, 2.011], ["Ni", 1.977, 6.698, 2.046], ["Ni", 0.882, 2.804, 2.094], ["Ni", 2.848, 10.646, 2.371], ["Al", -0.415, 7.199, 2.447], ["Al", 7.127, 3.4, 2.491], ["Ni", 5.825, 7.759, 2.728], ["Ni", 4.685, 3.96, 2.782], ["Al", 1.354, 0.558, 2.852], ["Al", 3.39, 8.382, 3.106], ["Al", 2.271, 4.47, 3.211], ["Ni", 7.512, 1.096, 3.337], ["Ni", 1.002, 8.953, 3.519], ["Al", 5.152, 1.723, 3.704], ["Al", 6.211, 5.539, 3.873], ["Al", 7.13, 9.482, 3.953], ["Ni", 3.805, 6.125, 4.072], ["Ni", -0.059, 4.922, 4.103], ["Ni", 2.756, 2.33, 4.217], ["Ni", 4.646, 10.108, 4.413], ["Al", 1.497, 6.711, 4.474], ["Al", 0.393, 2.646, 4.557], ["Al", 3.216, 0.05, 4.72], ["Ni", 7.61, 7.263, 4.73], ["Ni", 6.654, 3.232, 4.985], ["Al", 5.263, 7.842, 5.041], ["Ni", 0.76, 0.389, 5.273], ["Al", 4.38, 4.028, 5.297], ["Ni", 2.945, 8.478, 5.398], ["Al", 6.942, 0.814, 5.762], ["Ni", 2.039, 4.471, 5.85], ["Al", 0.632, 8.822, 5.889], ["Ni", 4.55, 1.761, 6.11], ["Ni", 6.905, 9.059, 6.342], ["Al", 3.521, 6.37, 6.498], ["Ni", 0.378, 6.448, 6.53], ["Al", 2.048, 1.949, 6.672], ["Al", -0.264, 4.17, 6.706], ["Al", 6.517, 6.434, 6.916], ["Al", 3.107, 10.242, 7.098], ["Ni", 4.669, 8.324, 7.24], ["Ni", 6.026, 3.857, 7.41], ["Ni", 8.2, 1.795, 7.498], ["Ni", 0.376, 10.38, 7.674], ["Ni", 2.144, 8.069, 7.719], ["Al", 3.691, 3.726, 7.999], ["Al", 5.707, 1.534, 8.201], ["Al", 1.715, 5.722, 8.284], ["Al", -0.177, 8.008, 8.292], ["Al", 6.515, 10.142, 8.315], ["Ni", 1.352, 3.39, 8.678], ["Ni", 3.298, 1.33, 8.717], ["Ni", 7.896, 5.593, 8.793], ["Ni", 6.151, 7.796, 9.031], ["Ni", 4.228, 9.9, 9.135], ["Al", 5.554, 5.39, 9.364], ["Al", 7.53, 3.258, 9.381], ["Al", 3.736, 7.495, 9.429], ["Al", 0.868, 1.146, 9.512], ["Al", 1.809, 9.679, 9.54], ["Ni", 5.108, 3.076, 10.004], ["Ni", 3.207, 5.116, 10.12], ["Ni", 1.372, 7.297, 10.155], ["Ni", 7.045, 0.958, 10.183], ["Ni", -0.575, 9.488, 10.2], ["Al", 2.737, 2.802, 10.706], ["Al", 0.822, 4.922, 10.718], ["Al", 7.569, 7.089, 10.798], ["Al", 4.631, 0.757, 10.818], ["Al", 5.658, 9.253, 10.899], ["Ni", 7.045, 4.747, 11.322], ["Ni", 5.157, 6.856, 11.374], ["Ni", 0.327, 2.61, 11.389], ["Ni", 2.24, 0.487, 11.458], ["Ni", 3.258, 9.024, 11.459], ["Al", 4.667, 4.518, 12.015], ["Al", 2.792, 6.653, 12.036], ["Al", 6.537, 2.438, 12.042], ["Al", 0.87, 8.809, 12.076], ["Al", 8.467, 0.294, 12.104], ["Ni", 2.271, 4.31, 12.639], ["Ni", 0.42, 6.452, 12.653], ["Ni", 4.146, 2.205, 12.708], ["Ni", 7.095, 8.593, 12.741], ["Ni", 6.073, 0.093, 12.747], ["Al", 6.609, 6.231, 13.308], ["Al", -0.119, 4.118, 13.31], ["Al", 1.766, 1.991, 13.343], ["Al", 4.698, 8.372, 13.344], ["Al", 2.741, 10.53, 13.359], ["Ni", 4.237, 6.023, 13.943], ["Ni", 2.324, 8.157, 13.952], ["Ni", 6.089, 3.911, 13.971], ["Ni", 7.959, 1.794, 13.998], ["Ni", 0.357, 10.307, 14.009], ["Al", 1.827, 5.807, 14.595], ["Al", 3.696, 3.694, 14.613], ["Al", -0.066, 7.931, 14.615], ["Al", 6.569, 10.102, 14.633], ["Al", 5.584, 1.577, 14.639], ["Ni", 6.143, 7.726, 15.237], ["Ni", 1.31, 3.493, 15.254], ["Ni", 4.19, 9.877, 15.258], ["Ni", 8.024, 5.587, 15.263], ["Ni", 3.191, 1.354, 15.28]], "upper_crystal": {"fills_the_heights_above_A": 15.579, "vectors_A": [[-1.9092, 2.1345, 0.0], [-4.7729, -4.269, 0.0], [1.9092, 1.7076, 1.2807]], "atoms_A": [["Ni", 5.144, -0.796, 15.258], ["Al", 2.758, -1.01, 15.899]]}}, "notes_on_the_results": {"doubts": ["Atoms in the middle between the two boundaries lie up to 0.2 Å from the crystal's sites, so the junction is strained where it meets the perfect crystals, and a longer cell may give other values.", "In r²SCAN another form, within 0.02 J/m² of this one, resists 11% less.", "In r²SCAN and PBEsol: a crystal's potential in the slab strays from its bulk's by over 0.15 eV somewhere, so the slab may be too short."]}, "run_times": ["r²SCAN relaxation of the bulk, in our DFT code (2 atoms): 6 s on 16 vCPUs (AMD EPYC).", "search for the boundary's low forms, on the learned potentials NEP89, PET-MAD-XS and PET-MAD, 5 runs: 5,809 to 5,859 s each on 32 vCPUs (AMD EPYC, Intel Xeon).", "anneals by molecular dynamics, and relaxations with a learned potential, and not DFT, 3 runs (234 to 240 atoms): 262 to 331 s each on one shared H100.", "r²SCAN relaxation of a form of the boundary, in our DFT code, 15 runs (230 to 240 atoms): 11 to 31 s each on one H100.", "r²SCAN single points of the grains' perfect crystals, in our DFT code (2 atoms): 7 s on one H100.", "r²SCAN single point of the bicrystal, in our DFT code, 2 runs (234 to 240 atoms): 792 to 1,670 s each on 32 vCPUs (AMD EPYC, Intel Xeon).", "r²SCAN single points of the grains' perfect crystals, in our DFT code (2 atoms): 34 s on 16 vCPUs (AMD EPYC 9R45).", "PBEsol relaxation of the bulk, in our DFT code (2 atoms): 6 s on 16 vCPUs (AMD EPYC).", "PBEsol single point of the bicrystal, in our DFT code (234 atoms): 660 s on 32 vCPUs (Intel Xeon).", "PBEsol single points of the grains' perfect crystals, in our DFT code (2 atoms): 49 s on 16 vCPUs (Intel Xeon Platinum 8488C).", "RPBE relaxation of the bulk, in our DFT code (2 atoms): 6 s on 16 vCPUs (AMD EPYC).", "RPBE single point of the bicrystal, in our DFT code (234 atoms): 710 s on 32 vCPUs (Intel Xeon).", "RPBE single points of the grains' perfect crystals, in our DFT code (2 atoms): 46 s on 16 vCPUs (Intel Xeon).", "r²SCAN transmission in our DFT code, 2 runs (352 to 355 atoms): 170 to 180 s each on one H100.", "PBEsol transmission in our DFT code (352 atoms): 125 s on one H100.", "LAK transmission in our DFT code (352 atoms): 215 s on one H100."]}